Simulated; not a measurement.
{"formula": "KAl3(SO4)2(OH)6", "space_group": "R-3m", "property": "the elastic constants, and the bulk, shear and Young's moduli", "method": {"name": "small strains, starting from the crystal as relaxed in PBE+D3", "program": "our DFT code", "run_in": "PBE+D3", "as_run": ["Our DFT code strained the relaxed crystal, in PBE+D3."], "by_quantity": ["bulk modulus: PBE+D3, Hill's mean"], "in_general": "The cell is strained slightly along each independent direction, its atoms are relaxed, and the elastic constants are read from the stresses, in the ground state's own method and magnetic order. The moduli are Hill's means for a dense polycrystal at 0 K. They say how a perfect crystal gives at first, and nothing of when it yields or breaks. Our DFT code, VASP or ABINIT gives the forces and stresses, and our own scripts fit the constants to them. Outside our DFT code they also relax the atoms, and they correct VASP's stress for its cutoff."}, "notes": ["Our DFT code strained the relaxed crystal, in PBE+D3."], "values": {"bulk_modulus_in_GPa": 63, "shear_modulus_in_GPa": 52, "Young's_modulus_in_GPa": 122}, "structure": {"cell": {"a": 7.019, "c": 17.198}, "sites": [["K", "3a", 0, 0, 0], ["Al", "9d", 0.5, 0, 0.5], ["H", "18h", 0.136, 0.864, 0.5538], ["S", "6c", 0, 0, 0.3051], ["O", "6c", 0, 0, 0.3908], ["O", "18h", 0.1159, 0.8841, 0.7245], ["O", "18h", 0.1264, 0.8736, 0.1399]], "relaxed_in": "PBE+D3", "starting_structure": "a measured one from the Crystallography Open Database"}, "notes_on_the_results": {"notes": ["Elastic constants in GPa (atoms relaxed under strains of about 1%, x along a and y in the plane of a and b): C₁₁ = 183, C₁₂ = 46.1, C₁₃ = 25.8, C₃₃ = 72.2, C₄₄ = 45.3, C₁₄ = 3.8.", "A polycrystal, by Hill's mean: bulk modulus 63.3 GPa, shear modulus 51.9 GPa, Young's modulus 122 GPa, Poisson's ratio 0.18."]}, "run_times": {"this_calculation": ["Our DFT code, PBE+D3 relaxation in a fixed cell for the elastic constants, 4 runs (26 atoms, 4×4×4 k-mesh): from 10 s (5 steps) to 23 s (6 steps) on 16 vCPUs, summing to 56 s.", "Our DFT code, PBE+D3 relaxation in a fixed cell for the elastic constants (26 atoms, 4×4×4 k-mesh, 2 steps): 8 s on 4 vCPUs (AMD EPYC).", "Together these used 15 vCPU-minutes."]}}